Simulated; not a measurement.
{"formula": "Ba2RuH6", "space_group": "Fm-3m", "property": "lattice thermal conductivity", "of": {"temperature_K": 300}, "method": {"name": "the phonons' Boltzmann equation with three-phonon, four-phonon and isotope scattering, and wave-like tunnelling between branches, on forces from r²SCAN", "program": "The DFT code, and phono3py 4.13, with our own scripts for the force constants, the four-phonon rates and the isotopes' scattering", "known_error": "In our test of r²SCAN near 300 K on 44 crystals that are bonded in three dimensions, it lay typically 13% above single crystals' measured values and 50% above polycrystals', and one in ten was off by a factor of 2. None of those was a metal or a magnet, or held hydrogen. Our first tests had four-phonon rates from the quartic constants alone. With this record's method, on r²SCAN's or r²SCAN+rVV10's forces from the DFT code, 68 crystals' conductivities near 300 K lay a median of 12% above their measured values, and missed them by a factor of 1.3 on average. Most of those have no molecular ion."}, "notes": ["The crystal is taken as perfectly ordered, and any mixing of its elements on one kind of site, as in a solid solution, would usually lower the conductivity, and greatly if their masses differ widely.", "The conductivity is a mean over directions, for the perfect lattice as it is at 0 K, whether or not that survives to this temperature.", "The force constants were fitted to the forces in 56 randomly displaced supercells, with Born charges found by perturbation theory with r²SCAN.", "The strongest bonds set the cubic forces' share, which says little of a loosely held atom.", "The carriers' medians are weighted by the heat that each mode carries, and that of the free path needn't be the product of the other two. These medians follow whichever modes still carry the heat, so more scattering can raise them.", "Branches are counted from the lowest at each wavevector.", "The phonons' mesh has 1,331 wavevectors, and a listed mode's share of the heat is that of all its equivalent wavevectors together. The modes nearest Γ also stand for the longer waves that the mesh misses, so their shares, and those of the lowest frequencies, depend on the mesh. The four-phonon rates are sampled at random, so the lifetime and share of a mode that is scattered mostly that way can be far off.", "Tunnelling between branches is in the conductivity, and is left out of the shares of the heat and of the medians.", "Hydrogen's zero-point motion is large, and its effect on the force constants is left out. In our test, r²SCAN gave LiH 1.5 times its measured conductivity, and NaH 3 times a pressed pellet's.", "Wavevectors q are in the reciprocal axes of the conventional cell.", "The remaining notes are on the crystal's structure and ground state.", "The gap in r²SCAN is typically 20 to 30% too narrow, by our tests."], "structure": {"cell": {"a": 8.031}, "sites": [["Ba", "8c", 0.25, 0.25, 0.25], ["Ru", "4a", 0, 0, 0], ["H", "24e", 0.2151, 0, 0]], "relaxed_in": "r²SCAN", "starting_structure": "a calculated one from the Materials Project"}, "values": {"conductivity_W_per_m_K": 7.0, "isotopically_pure_conductivity_W_per_m_K": 7.1, "conductivity_in_100_nm_grains_W_per_m_K": 4.5, "frequency_below_which_heat_is_carried_in_100_nm_grains_cm-1": {"50%": 71, "90%": 116}, "percent_of_heat_by_the_lowest_three_branches_in_100_nm_grains": 64, "lattice_thermal_diffusivity_mm2_per_s": 4.8, "isochoric_heat_capacity_MJ_per_m3_K": 1.46, "heat_carriers": {"median_free_path_nm": 43, "median_speed_km_per_s": 2.2, "median_lifetime_ps": 19, "percent_of_heat_capacity_that_carries_half_the_heat": 2.6}, "frequency_below_which_heat_is_carried_cm-1": {"50%": 56, "90%": 110}, "percent_of_heat_by_frequency_cm-1": {"0 to 20": 12, "20 to 40": 21, "40 to 60": 18, "60 to 80": 17, "80 to 100": 16, "100 to 120": 10, "120 to 140": 2, "over 140": 4}, "percent_of_heat_by_branch": {"1": 17, "2": 29, "3": 27, "4": 9, "5": 5, "6": 8, "7 to 27": 5}, "modes_that_carry_the_most_heat": [{"branch": 1, "at": "q = (1/11, 1/11, 1/11)", "equivalent_wavevectors": 8, "frequency_cm-1": 15, "speed_km_per_s": 2.3, "lifetime_ps": 170, "percent_of_heat": 4.6}, {"branch": 2, "at": "q = (1/11, 1/11, 1/11)", "equivalent_wavevectors": 8, "frequency_cm-1": 15, "speed_km_per_s": 2.3, "lifetime_ps": 170, "percent_of_heat": 4.6}, {"branch": 3, "at": "q = (1/11, 1/11, 1/11)", "equivalent_wavevectors": 8, "frequency_cm-1": 24, "speed_km_per_s": 3.7, "lifetime_ps": 54, "percent_of_heat": 3.8}, {"branch": 3, "at": "q = (3/11, 1/11, 1/11)", "equivalent_wavevectors": 24, "frequency_cm-1": 49, "speed_km_per_s": 3.8, "lifetime_ps": 20, "percent_of_heat": 3.0}, {"branch": 3, "at": "q = (2/11, 0, 0)", "equivalent_wavevectors": 6, "frequency_cm-1": 31, "speed_km_per_s": 4.0, "lifetime_ps": 50, "percent_of_heat": 2.9}, {"branch": 2, "at": "q = (2/11, 2/11, 0)", "equivalent_wavevectors": 12, "frequency_cm-1": 26, "speed_km_per_s": 2.4, "lifetime_ps": 78, "percent_of_heat": 2.6}, {"branch": 3, "at": "q = (5/11, 3/11, 1/11)", "equivalent_wavevectors": 48, "frequency_cm-1": 80, "speed_km_per_s": 2.9, "lifetime_ps": 14, "percent_of_heat": 2.3}, {"branch": 2, "at": "q = (3/11, 1/11, 1/11)", "equivalent_wavevectors": 24, "frequency_cm-1": 27, "speed_km_per_s": 2.3, "lifetime_ps": 36, "percent_of_heat": 2.1}], "heat_capacity_weighted_anharmonic_linewidth_percent_of_frequency": 3.4, "that_linewidth_without_four_phonon_scattering_percent": 0.9, "cubic_forces_at_classical_thermal_displacements_percent_of_harmonic": 19, "four_phonon_percent_of_heat_carrying_phonons_scattering": 26, "tunnelling_percent_of_conductivity": 3}, "ground_state": {"method": "r²SCAN", "program": "dft", "energy_above_hull_meV_per_atom": 0, "magnetic_order": "none"}, "notes_on_the_results": {"notes": ["The isotopes' scattering is by Tamura's formula, with each atom's density of modes from our own sum over 37,037 wavevectors, in place of phono3py's widths.", "The four-phonon rates are our own sum of the golden rule. Beside the quartic constants, their amplitude has the cubic ones in second order, which cancel much of the quartic term where stiff bonds swing. Here four-phonon scattering still gives much of the mean linewidth. Small errors in the fitted constants can spoil that cancellation, so the linewidth may be too high, and the conductivity too low.", "Resonances, which the three-phonon rates already count, are subtracted from the four-phonon ones, and a rate that then falls below zero is set to zero.", "The conductivity would be 44% higher without four-phonon scattering, and unchanged in the relaxation-time approximation.", "Our own correction for the longest sound waves, which phono3py's mesh samples poorly, gives 9% of the conductivity.", "The grains' walls are taken to scatter every phonon. The conductivity in grains includes 0.19 W/(m K) of tunnelling, which was calculated again with the walls' scattering added to the modes' widths.", "By the fitted force constants, the lowest optical mode at Γ is 100 cm⁻¹, with 100% of its kinetic energy on Ba; and the lowest mode of the waves that double the cell, at L, is 63 cm⁻¹, moving the atoms mostly across the wavevector, with 72% of its kinetic energy on Ba and 26% on Ru. A mode can be low because its atoms are heavy, so these shares needn't show which atom is held most loosely.", "A separate calculation of its harmonic spectrum, by frozen waves, found no imaginary mode at its own wavevectors."]}, "run_times": {"this_property": ["Drawing of randomly displaced supercells: 1 s on 4 vCPUs (AMD EPYC).", "r²SCAN single point, 48 runs: from 9 s (27 atoms, 12 k-points) to 19 s (45 atoms, 9 k-points) on 4 vCPUs (AMD EPYC), summing to 11 min.", "r²SCAN single point, 12 runs: from 6 s (27 atoms, 36 k-points) to 9 s (45 atoms, 16 k-points) on 16 vCPUs (AMD EPYC), summing to 93 s.", "r²SCAN DFPT permittivity and Born charges with their ground state (9 atoms, 5×5×5 k-mesh, further k-points of its own for the field's response): 11 s on 4 vCPUs (AMD EPYC).", "phono3py and our own script, phonon Boltzmann transport with three-phonon scattering and randomly sampled four-phonon processes, after a fit of force constants to given forces (9 atoms, 1,331 three-phonon q-points): 18 min on 16 vCPUs (AMD EPYC).", "Together these used 6.0 vCPU-hours."]}}